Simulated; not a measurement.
{"formula": "Ba3F8", "space_group": "Cm", "property": "surface energy and band edges", "of": {"face": "(1 1 0)", "terminations": ["Ba, with F at 0.11 Å and F at 0.33 Å beneath it as cut", "F, with F at 1.34 Å and Ba at 1.82 Å beneath it as cut"]}, "method": {"name": "r²SCAN on a slab", "program": "dft"}, "notes": ["The slab's two sides differ, so its energy and stress are their means, and any pair of numbers is in the order of the terminations.", "The slab is bare and stoichiometric. A learned potential (PET-OMat) chose its cut.", "The remaining notes are on the crystal's structure and ground state.", "Where the moments lie on non-metals, the gap in r²SCAN can be far narrower than a hybrid functional's.", "r²SCAN can choose the wrong magnetic order, or give one to a crystal that really has none."], "caution": "Some of these results are doubtful; see the notes after them.", "structure": {"cell": {"a": 7.738, "b": 11.626, "c": 4.328, "beta": 94.58}, "sites": [["Ba", "2a", 0, 0, 0], ["Ba", "4b", 0.0308, 0.3181, 0.4941], ["F", "2a", 0.4301, 0, 0.1047], ["F", "2a", 0.6386, 0, 0.8808], ["F", "4b", 0.1124, 0.2192, 0.0089], ["F", "4b", 0.2144, 0.0832, 0.5301], ["F", "4b", 0.3554, 0.3732, 0.4862]], "relaxed_in": "r²SCAN", "starting_structure": "a calculated one from the Alexandria database", "slab": {"atoms": 33, "thickness_A": 19.3, "surface_cell": {"a": 4.33, "b": 6.98, "gamma": 87.5}}}, "values": {"mean_surface_energy_J_per_m2": null, "ionisation_energy_eV": null, "electron_affinity_eV": null}, "ground_state": {"method": "r²SCAN", "program": "dft", "energy_above_hull_meV_per_atom": 74, "magnetic_order": "ferromagnetic", "kind_of_order_is_decided_in_this_method": false}, "notes_on_the_results": {"notes": ["Those differ slightly, which adds to the error of any difference between the runs, and can by itself fail a check.", "As cut, the slab has an electric field inside, from a polar cut or from charge that passes between its sides, and it wasn't relaxed. Another termination of this face needn't have one. Such a field tilts a slab's levels, and makes its energy depend on its thickness. So its figures are unreliable, and none is given as a value.", "The cut breaks 13.2 Ba–F (2.59 to 2.78 Å) bonds per nm², besides 3.3 Ba–F (3.32 Å) contacts, for the two new faces together.", "The remaining notes are on the crystal's structure and ground state.", "The magnetic order is undecided, since the lowest states are too close to rank with confidence."], "on_the_method": {"known_error": "None applies, since it gives no value."}}, "run_times": {"this_property": ["The learned potential PET-OMat, first guess at the structure, which DFT may not use (11 atoms): 8 s on 4 vCPUs (AMD EPYC).", "The learned potential PET-OMat, screening and relaxations of candidate slabs, 3 runs (at most 96 atoms): from 1.8 min (1 face) to 11 min (14 faces) on 16 vCPUs (AMD EPYC), summing to 15 min.", "r²SCAN single point, 21 runs (spin-polarised): from 22 s (11 atoms, 189 k-points) to 19 min (55 atoms, 65 k-points, cell with vacuum) on 16 vCPUs, summing to 86 min.", "r²SCAN single point, 2 runs (11 atoms, spin-polarised): 33 s (60 k-points) and 40 s (70 k-points) on 4 vCPUs (Intel Xeon).", "r²SCAN relaxation in a fixed cell, 5 runs (spin-polarised, cell with vacuum): from 78 s (22 atoms, 12 k-points, 11 steps) to 11 min (33 atoms, 54 k-points, 12 steps) on 16 vCPUs, summing to 20 min.", "r²SCAN relaxation in a fixed cell, 2 runs (spin-polarised, cell with vacuum): 25 min (44 atoms, 4 k-points, 16 steps) and 29 min (55 atoms, 12 k-points, 7 steps) on 16 vCPUs (Intel Xeon).", "r²SCAN single point with band energies, 2 runs (spin-polarised, cell with vacuum): 93 s (55 atoms, 21 k-points, bands at 21 k-points) and 7.7 min (66 atoms, 16 k-points, bands at 20 k-points) on 16 vCPUs.", "r²SCAN single point with band energies (11 atoms, 45 k-points, bands at 1 k-point, spin-polarised): 20 s on 4 vCPUs (Intel Xeon).", "HSE06 single point with band energies (11 atoms, 45 k-points, bands at 6 k-points, spin-polarised): 55 s on 16 vCPUs (AMD EPYC).", "HSE06 single point, 3 runs (spin-polarised, cell with vacuum): from 1.7 min (22 atoms, 15 k-points) to 5.5 min (33 atoms, 8 k-points) on 16 vCPUs, summing to 9.8 min.", "Together these used 52 vCPU-hours.", "These runs were for 5 cuts of its faces together."]}}